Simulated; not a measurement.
{"formula": "Ag2CrO4", "space_group": "Pnma", "property": "relaxed structure and ground state", "method": {"name": "revPBE", "program": "dft", "in_general": "The crystal is relaxed with density functional theory in a plane-wave PAW code, using revPBE, a GGA functional, with spin. DFT starts from a learned potential's guess (PET-MAD or PET-OMat) where that lies near the starting structure, and from the starting structure too where the guess goes far. A few collinear magnetic orders are tried wherever a moment survives, and the relaxation keeps the starting symmetry unless such an order lowers it. All this is at 0 K, for perfectly ordered crystals, without zero-point energy, spin–orbit coupling, a Hubbard U or long-range dispersion forces."}, "values": {"volume_Å3_per_atom": 23.94, "density_g_per_cm3": 3.29, "formation_energy_eV_per_atom": -1.009, "band_gap_eV": 1.95, "least_direct_gap_eV": 1.97, "magnetic_order": "none"}, "structure": {"cell": {"a": 14.79, "b": 7.13, "c": 6.356}, "sites": [["Ag", "4a", 0, 0, 0], ["Ag", "4c", 0.1793, 0.25, 0.8522], ["Cr", "4c", 0.3241, 0.25, 0.3529], ["O", "4c", 0.2382, 0.25, 0.1929], ["O", "4c", 0.2892, 0.25, 0.5961], ["O", "8d", 0.1124, 0.5519, 0.8082]], "relaxed_in": "revPBE", "starting_structure": "a measured one from the Crystallography Open Database", "before_relaxation": {"space_group": "Pnma", "cell": {"a": 10.063, "b": 7.029, "c": 5.54}, "sites": [["Ag", "4a", 0, 0, 0], ["Ag", "4c", 0.134, 0.25, 0.4967], ["Cr", "4c", 0.3161, 0.25, 0.0161], ["O", "4c", 0.1506, 0.25, 0.0677], ["O", "4c", 0.3502, 0.25, 0.7211], ["O", "8d", 0.1155, 0.5647, 0.6417]]}}, "measured": ["The calculation began from the structure of COD 1509782 (Hackert and Jacobson, Journal of Solid State Chemistry, 1971, doi:10.1016/0022-4596(71)90072-7)."], "notes_on_the_results": {"notes": ["Relaxed Ag₂CrO₄: space group Pnma, 28 atoms in the primitive cell, 23.94 Å³ per atom, 3.29 g/cm³", "Neighbours: Ag1 has 2 O at 2.09 Å (180° apart). Ag2 has 4 O (1 at 2.30, 1 at 2.33 and 2 at 2.39 Å) [AgO₄ tetrahedron, angles 102 to 129°]. Cr has 4 O (2 at 1.63 and 2 at 1.72 Å) [CrO₄ tetrahedron]. O1 has 1 Cr at 1.63 Å and 1 Ag at 2.33 Å (Cr–O–Ag 151°). O2 has 1 Cr at 1.63 Å and 1 Ag at 2.30 Å (Cr–O–Ag 154°). O3 has 1 Cr at 1.72 Å and 2 Ag at 2.09 and 2.39 Å. The shortest Ag–Cr distance is 3.29 Å and Ag–Ag 3.33 Å.", "DFT ends in this structure both from the starting structure and from a learned potential's guess.", "Formation energy: −1.009 eV per atom, from fcc Ag (space group Fm-3m), antiferromagnetic bcc Cr (space group Im-3m) and O₂ molecules.", "Magnetism: no moments. No lower state came from starting with parallel or opposed spins.", "Band gap (revPBE): 1.95 eV, indirect, from a point near k = (0.08, 0.46, 0.03) to the zone-boundary point k = (0, 0.5, 0.5). The least direct gap is 1.97 eV, at a point near k = (0, 0.44, 0.27). Here k is in the reciprocal axes of the conventional cell."]}, "run_times": {"this_calculation": ["The learned potential PET-OMat, first guess at the structure, which DFT may not use (28 atoms): 11 s on 4 vCPUs (AMD EPYC).", "revPBE single point, 7 runs (28 atoms): from 12 s (8 k-points, light settings) to 66 s (48 k-points, spin-polarised, light settings) on 4 vCPUs, summing to 5.0 min.", "revPBE single point, 3 runs (spin-polarised, light settings): from 10 s (28 atoms, 72 k-points) to 34 s (56 atoms, 36 k-points) on 16 vCPUs, summing to 57 s.", "revPBE relaxation, 3 runs (28 atoms): from 17 s (8 k-points, 2 steps) to 2.6 min (24 k-points, 24 steps) on 4 vCPUs (Intel Xeon), summing to 5.3 min.", "revPBE relaxation, 2 runs (28 atoms, 18 k-points): 8 s (2 steps) and 12 s (7 steps) on 16 vCPUs.", "revPBE single point with band energies, 2 runs (28 atoms, 18 k-points): 8 s (bands at 21 k-points) and 15 s (bands at 38 k-points) on 16 vCPUs (AMD EPYC).", "revPBE single point with band energies, 2 runs (28 atoms, 18 k-points): 22 s (bands at 10 k-points) and 27 s (bands at 14 k-points) on 4 vCPUs (Intel Xeon).", "Together these used 72 vCPU-minutes."]}}